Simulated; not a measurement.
{"formula": "La2HfN2S2", "space_group": "I4/mmm", "property": "band gap", "method": {"name": "HSE06, without phonons or spin–orbit coupling, but for the values that name the coupling", "program": "dft", "known_error": "In our tests on 150 semiconductors to which it gave 1 to 4 eV, HSE06 missed the measured gap by 0.3 eV on average, and was up to about 1 eV too narrow in ionic ones."}, "notes": ["The change that spin–orbit coupling makes to the gap is from HSE06 made self-consistent with it.", "In our tests on 16 gaps under 4 eV, HSE06 with the coupling was 0.2 eV narrower than measured on average, and it can be 1 eV narrower in an ionic crystal.", "Coordinates of k are in the reciprocal axes of the conventional cell."], "structure": {"cell": {"a": 4.246, "c": 14.727}, "sites": [["La", "4e", 0, 0, 0.381], ["Hf", "2a", 0, 0, 0], ["N", "4c", 0, 0.5, 0], ["S", "4e", 0, 0, 0.1766]], "relaxed_in": "r²SCAN", "starting_structure": "a calculated one from the Alexandria database"}, "values": {"band_gap_eV": 1.79, "gap_type": "indirect", "valence_top_at": "Γ", "conduction_bottom_at": "zone-boundary point k = (0, 0, 1)", "least_direct_gap_eV": 1.84, "least_direct_gap_at": "Γ", "band_gap_with_spin_orbit_eV": 1.62, "least_direct_gap_with_spin_orbit_eV": 1.68}, "ground_state": {"method": "r²SCAN", "program": "dft", "energy_above_hull_meV_per_atom": 12, "band_gap_eV": 1.16, "band_gap_with_spin_orbit_eV": 1.01, "magnetic_order": "none"}, "run_times": {"this_property": ["HSE06 single point with band energies (7 atoms, 147 k-points, bands at 1 k-point): 32 s on 16 vCPUs (Intel Xeon).", "HSE06 single point (7 atoms, 32 k-points): 6 s on 16 vCPUs (AMD EPYC).", "HSE06+SOC single point (7 atoms, 32 k-points): 25 s on 16 vCPUs (AMD EPYC).", "Together these used 17 vCPU-minutes."]}}